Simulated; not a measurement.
{"formula": "Sc2IrAl", "space_group": "P4/mmm", "property": "electric field gradients and quadrupole couplings", "method": {"name": "r²SCAN", "program": "dft", "known_error": "These runs use's own PAW data, which differ from the ground state's."}, "notes": ["The gradients are for atoms at rest. Vzz is the tensor's principal value of largest size. A coupling is the size of eQVzz/h, for the isotope's tabulated quadrupole moment Q (Stone, IAEA, INDC(NDS)-0833, 2021).", "Spin–orbit coupling is left out, which can move the gradients at and beside Ir. In our tests it moved some heavy elements' by next to nothing, and Bi's in Bi₂Se₃ by over half."], "caution": "Some of these results are doubtful; see the notes after them.", "structure": {"cell": {"a": 3.307, "c": 6.532}, "sites": [["Sc", "2g", 0, 0, 0.2347], ["Ir", "1c", 0.5, 0.5, 0], ["Al", "1d", 0.5, 0.5, 0.5]], "relaxed_in": "r²SCAN", "starting_structure": "a calculated one from the Alexandria database"}, "values": {"sites": {"Sc": {"Vzz_1e21_V_per_m2": 0.61, "asymmetry": 0.0, "isotope": "45Sc", "quadrupole_coupling_size_MHz": 3.24, "highest_NQR_line_MHz": 0.694}, "Ir": {"Vzz_1e21_V_per_m2": -9.3, "asymmetry": 0.0, "Vzz_axis": "along c", "isotope": "191Ir", "quadrupole_coupling_size_MHz": 184, "highest_NQR_line_MHz": 91.8}, "Al": {"Vzz_1e21_V_per_m2": 0.56, "asymmetry": 0.0, "isotope": "27Al", "quadrupole_coupling_size_MHz": 1.97, "highest_NQR_line_MHz": 0.592}}}, "ground_state": {"method": "r²SCAN", "program": "dft", "energy_above_hull_meV_per_atom": 80, "magnetic_order": "none"}, "notes_on_the_results": {"notes": ["By Löwdin's projections in the DFT code, Ir's d orbitals hold 8.09 electrons, and dxy + dx²−y² − (dxz + dyz)/2 − dz² is +0.03, with z along the axis of Vzz. These counts move charge from anions to cations, so they compare only between sites with like neighbours, and to about 0.03 electron. A positive imbalance makes Vzz more positive, but uneven p orbitals, which aren't counted, often outweigh it.", "The gradient at Ir is less sure than the known error says.", "At Sc and Al, a coarser mesh of k-points may change the gradient by up to a quarter, or by 0.04 × 10²¹ V/m² where it is small."]}, "run_times": {"this_property": ["r²SCAN single point with electric field gradients (4 atoms, 13,824 k-points): 70 s on 4 vCPUs (Intel Xeon).", "r²SCAN single point with electric field gradients on a coarser k-mesh as a check (4 atoms, 5,408 k-points): 40 s on 4 vCPUs (Intel Xeon).", "r²SCAN single point (4 atoms, 2,744 k-points): 17 s on 4 vCPUs (AMD EPYC).", "Together these used 8.5 vCPU-minutes."]}}